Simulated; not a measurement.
{"formula": "Bi2B8O15", "space_group": "P2_1", "property": "orbital make-up of the electronic states", "method": {"name": "r²SCAN, with Löwdin's projections of the states", "program": "our DFT code", "known_error": "In our tests on 61 crystals, our DFT code and VASP agreed within 0.05 eV on a centre and 1 point on a share nine times in ten, but another choice of orbitals often changes a share by 10 to 60% of itself, and typically moves a centre by 0.1 eV, or by 0.3 for an early metal's d and 0.7 for a metal's p."}, "notes": ["Our DFT code projects the states on free atoms' orbitals, made orthogonal by Löwdin's method, and our own script averages over energy, so counts and shares are approximate.", "A shell's centre is the mean energy of the middle 80% of its filled states, over all its element's atoms, and its marks are the means around their 10% and 90% points. Its count includes its share of the bonds, so a formally empty shell has one too.", "What a shell has below the lowest energy that is counted, as in the 2s bands of N, O and F, is left out, so its count can be short.", "Energies are from the valence-band top, and states are counted down to −12 eV, or −17 for Bi 6s. A shell may have gaps between its marks, so its centre is a mean and needn't be a level. Weight in a distant band can pull a mark far out, and the centre too.", "The shares of the highest filled and the lowest empty state are means over any states that are degenerate with them. Those within 0.3 eV can differ, since a flatter band nearby can outweigh that state.", "These states are calculated without spin–orbit coupling, which would split Bi 6p.", "The remaining notes are on the crystal's structure and ground state.", "With spin–orbit coupling a gap in r²SCAN is usually too narrow, so it needn't be nearer the real one than the gap without."], "caution": "Some of these results are doubtful; see the notes after them.", "structure": {"cell": {"a": 4.324, "b": 22.235, "c": 6.489, "beta": 105.02}, "sites": [["Bi", "2a", 0.112, 0, 0.3948], ["Bi", "2a", 0.3243, 0.1366, 0.165], ["B", "2a", 0.0442, 0.3204, 0.2809], ["B", "2a", 0.0658, 0.2944, 0.9301], ["B", "2a", 0.072, 0.1385, 0.5827], ["B", "2a", 0.1153, 0.2513, 0.588], ["B", "2a", 0.1876, 0.8861, 0.0107], ["B", "2a", 0.216, 0.4979, 0.2349], ["B", "2a", 0.349, 0.6354, 0.2017], ["B", "2a", 0.3632, 0.9958, 0.9821], ["O", "2a", 0.0867, 0.3063, 0.4884], ["O", "2a", 0.0995, 0.096, 0.4169], ["O", "2a", 0.1048, 0.1987, 0.4852], ["O", "2a", 0.1109, 0.0021, 0.7825], ["O", "2a", 0.1124, 0.8441, 0.1482], ["O", "2a", 0.1177, 0.8723, 0.7951], ["O", "2a", 0.1543, 0.2522, 0.8064], ["O", "2a", 0.1601, 0.2838, 0.1468], ["O", "2a", 0.1728, 0.641, 0.9963], ["O", "2a", 0.2435, 0.6344, 0.3805], ["O", "2a", 0.3251, 0.1304, 0.7819], ["O", "2a", 0.3209, 0.4971, 0.0551], ["O", "2a", 0.3242, 0.9378, 0.0918], ["O", "2a", 0.3392, 0.0405, 0.1433], ["O", "2a", 0.3933, 0.4944, 0.4403]], "relaxed_in": "r²SCAN", "starting_structure": "a calculated one from the Materials Project"}, "values": {"filled_shells": {"Bi 6s": {"electrons_per_atom": 1.8, "centre_eV": -7.73, "lower_mark_eV": -9.9, "upper_mark_eV": -1.0}, "Bi 6p": {"electrons_per_atom": 1.3, "centre_eV": -3.32, "lower_mark_eV": -5.7, "upper_mark_eV": -1.0}, "B 2p": {"electrons_per_atom": 1.1, "centre_eV": -5.52, "lower_mark_eV": -8.2, "upper_mark_eV": -2.8}, "O 2p": {"electrons_per_atom": 4.9, "centre_eV": -3.48, "lower_mark_eV": -8.0, "upper_mark_eV": -0.9}}, "shares_within_0.3_eV_of_the_valence_band_top_percent": {"O 2p": 79, "Bi 6s": 11, "Bi 6p": 8, "B 2p": 1, "the rest": 2}, "shares_within_0.3_eV_of_the_conduction_band_bottom_percent": {"Bi 6p": 61, "O 2p": 10, "B 2p": 5, "Bi 6s": 1, "the rest": 24}, "shares_of_the_highest_filled_state_percent": {"O 2p": 77, "Bi 6s": 13, "Bi 6p": 8, "the rest": 1}, "shares_of_the_lowest_empty_state_percent": {"Bi 6p": 40, "O 2p": 8, "B 2p": 6, "the rest": 47}}, "ground_state": {"method": "r²SCAN", "program": "our DFT code", "energy_above_hull_meV_per_atom": 10, "magnetic_order": "none"}, "notes_on_the_results": {"notes": ["The rest of the states lies in shells that aren't named, such as most elements' outer s, or in no orbital, as between the atoms. At the lowest empty state it is so large that the named shells are a poor description.", "The remaining notes are on the crystal's structure and ground state.", "The ground state's band edges weren't searched for again with spin–orbit coupling, so its gap with that may be too wide.", "Without spin–orbit coupling, a wide gap in r²SCAN of an oxide of Bi is typically within about 10% of the measured edge of absorption."]}, "run_times": {"this_property": ["Our DFT code, r²SCAN single point with density of states (50 atoms, 72 k-points, 351-point k-mesh for the density of states): 5.2 min on 16 vCPUs (AMD EPYC)."]}}